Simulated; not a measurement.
{"formula": "Ba2LuIrO6", "space_group": "Fm-3m", "property": "magnetocrystalline anisotropy and orbital moments", "method": {"name": "r²SCAN with spin–orbit coupling, by second variation with a local stand-in for r²SCAN's exchange–correlation kernel in the spins' response", "program": "dft", "known_error": "On 20 ferromagnetic metals in our tests, given their measured structures and orders, it had the measured easy direction for 15 and the anisotropy constant within a factor of two for 10, but another order can reverse its sign."}, "notes": ["These values belong to the calculated collinear order, which may well not be the real one, and another order would have others.", "The finest k-mesh has 343 points, with 87 empty bands and a smearing of 0.1 eV.", "By its cubic symmetry the crystal has no anisotropy of second order.", "The remaining notes are on the crystal's structure and ground state.", "Without a U, r²SCAN can turn an insulating oxide or halide with moments into a metal.", "The magnetic orders were compared without spin–orbit coupling, which is strong on Ir, and can change which is lowest.", "r²SCAN can give a metal moments that are too large, or that the real one lacks, and can choose the wrong order."], "caution": "The crystal's structure or ground state is in some doubt; see the notes after the results.", "structure": {"cell": {"a": 8.285}, "sites": [["Ba", "8c", 0.25, 0.25, 0.25], ["Lu", "4a", 0, 0, 0], ["Ir", "4b", 0.5, 0.5, 0.5], ["O", "24e", 0.2623, 0, 0]], "relaxed_in": "r²SCAN", "starting_structure": "a calculated one from the Open Quantum Materials Database"}, "values": {"anisotropy_constant_MJ_per_m3": null}, "ground_state": {"method": "r²SCAN", "program": "dft", "energy_above_hull_meV_per_atom": 0, "magnetic_order": "ferromagnetic"}, "notes_on_the_results": {"notes": ["None of the figures below is given as a value, since it is an oxide or a halide that comes out as a metal, which is often false and then spoils the anisotropy.", "Spin–orbit coupling is added to the collinear state by second variation. In r²SCAN the spin moments within atomic spheres are Ir 0.84, O 0.12 μB. The net spin moment gives μ₀M = 0.16 T.", "Orbital moments within atomic spheres, in second variation, with the spins along a, and positive where parallel to the atom's spin: Ir 0.205; O 0.017 μB.", "The remaining notes are on the crystal's structure and ground state.", "The Ir ions lie on a symmetry axis and, by a rough count from the net moment, may have their d level partly filled. Uniform strains that split it led to no clearly lower state, but no run started from a Jahn–Teller distortion that alternates from ion to ion. So r²SCAN could have missed a gap that needs such a distortion, or an order of the orbitals or charges.", "By the formula's charges, its Ir has four 5d electrons, and in an octahedron spin–orbit coupling usually leaves such an ion with no moment (J = 0). So the real crystal may well have no moments on Ir, and no order of them. In our tests K₂OsBr₆ and Ba₂YIrO₆ kept their moments even with the coupling, though both are really non-magnetic (Warzanowski et al., doi:10.1103/PhysRevB.108.125120, 2023; and Hammerath et al., arXiv:1707.06027, 2017)."]}, "run_times": {"this_property": ["r²SCAN single point with force-theorem magnetic anisotropy (10 atoms, 7×7×7 k-mesh, spin-polarised): 46 s on 4 vCPUs (AMD EPYC)."]}}